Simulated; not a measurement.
{"material": "Pbam PbZrO₃(001), distorted by relaxation, on P4/mmm TiAl(110)", "what": "A dielectric film's permittivity, and the inverse capacitance of its ideal interface, calculated in r²SCAN+rVV10", "check_against_measurements": "The interface capacitance from this method failed its check against measurements, so it is only an ideal, abrupt interface's and shouldn't be taken for a real device's. On six measured capacitors it did worse than guessing, being about 60 m²/F too low for two of amorphous Al₂O₃, for which sapphire stood in, and from 7 too low to 9 too high for the others. The permittivities were far better than guessing, but also missed the bars that were set beforehand: the static one through a few crystals with soft modes, and the electronic one narrowly.", "cell": {"method": "Both lattices are from r²SCAN+rVV10 in VASP, and the electrode is strained to fit the film. This is the pair's smallest fit, whose faces needn't be those that would grow. The learned potential PET-MAD, with D3's dispersion, relaxed 30 placings and chose the endings and how the two lie. r²SCAN+rVV10 in our DFT code then relaxed the stack to 0.01 eV/Å, within any symmetry that it nearly had, and with the electrode's last 3 Å held where that potential left it. The DFT runs have no spin. It wasn't searched for unstable modes, and nothing tests whether the two would react.", "film": {"bulk_lattice_lengths_A": [5.88, 11.804, 8.193], "atoms": 120, "thickness_between_outer_atoms_A": 23.2, "plane_at_the_interface_before_relaxing": "4 Zr and 4 O"}, "electrode": {"bulk_lattice_lengths_A": [2.806, 2.806, 4.061], "atoms": 40, "thickness_between_outer_atoms_A": 7.7, "plane_at_the_interface_before_relaxing": "4 Ti and 4 Al", "strain_in_the_plane": "+5.0% and +2.6%"}, "shortest_distance_across": "1.87 Å, from the electrode's Al to the film's O"}, "warnings": ["Some of these results are doubtful; see the notes after them."], "definitions": "The permittivity is along the film's normal. For a film of thickness t, 1/C per area is t/(ε ε₀) plus this one interface's inverse capacitance, and a capacitor's other interface adds its own. t counts from where the film would begin if all its atoms had the density of its middle, and each Å by which that plane is moved into the film adds 11.29/ε m²/F. A negative value only means that the film acts thinner than t. The added oxide thickness is the same quantity in Å of SiO₂. The electrode's imperfect screening is included. A small part of that, the Fermi level's rise within its bands, was worked out from its levels outside the program. Here t counts from 0.90 Å above the electrode's highest atom. Our DFT code's own output counts t from the input's dielectric_boundary, midway between the two sides, and lacks that small part, so it prints another value.", "with_relaxed_ions": {"method": "r²SCAN+rVV10, on 5×2 k-points with 0.15 eV of Gaussian smearing. A charged sheet over the film draws in 3×10¹² holes per cm², and the values come from a straight line through the potential's change in the film. The ions relax in its field, at 0 K, with the film free along its normal and in shear but clamped in its plane. Constant forces cancel those that the first relaxation left. Electrons were tried first, with frozen ions, and gave no value.", "program": "Our DFT code (PAW, 500 eV)", "known_error": "The permittivity was a median of 4% from measurements at room temperature, on 39 crystals, but four of the five measured above 30 came out 18 to 110% too high. The inverse capacitance failed its check, and in trials on about 40 stacks a thicker film, a tighter relaxation or an electrode's finer k-mesh moved it by up to 0.8 m²/F, but for one that then fell into another structure.", "warnings": ["Some of these results are doubtful; see the notes after them."], "why_null": "The film is too thin or uneven for one permittivity, which varies by 46% in its middle.", "errors_from_the_lines_bend_and_any_leak_alone": {"permittivity": 40.0, "inverse_capacitance_m2_per_F": 0.8}, "static_permittivity": null, "inverse_interface_capacitance_m2_per_F": -1.8, "added_oxide_thickness_A": -0.6, "notes_on_the_results": {"warnings": ["The gate stack's results may be far off because 0.4% of the carriers leaked into the film. Try fewer carriers or a smaller smearing width. If the film atoms closest to the channel are conducting, move dielectric_boundary past them.", "The gate stack's results may be inaccurate because the permittivity varies by 45.8% near the middle of the film. Use a thicker film of one material.", "So high a permittivity rests on a soft mode, and is very sensitive to the lattice and the temperature."]}}, "with_frozen_ions": {"method": "r²SCAN+rVV10, on 5×2 k-points with 0.15 eV of Gaussian smearing. A charged sheet over the film draws in 3×10¹² holes per cm², and the values come from a straight line through the potential's change in the film. The ions are frozen. Electrons were tried first, with frozen ions, and gave no value.", "program": "Our DFT code (PAW, 500 eV)", "known_error": "The permittivity was 5% too high on average, against 36 measured crystals. This inverse capacitance wasn't compared with measurements. A k-mesh twice as fine moved it by up to 0.3 m²/F on ten electrodes. VASP repeated it within 0.5 on five of the six stacks that had a value in both codes.", "warnings": ["Some of these results are doubtful; see the notes after them."], "errors_from_the_lines_bend_and_any_leak_alone": {"permittivity": 0.06, "inverse_capacitance_m2_per_F": 0.3}, "electronic_permittivity": 5.76, "inverse_interface_capacitance_m2_per_F": -1.8, "added_oxide_thickness_A": -0.6, "notes_on_the_results": {"warnings": ["The gate stack's results may be far off because 0.7% of the carriers leaked into the film. Try fewer carriers or a smaller smearing width. If the film atoms closest to the channel are conducting, move dielectric_boundary past them."]}}, "bulk_crystal": {"method": "The dielectric response of the film's bulk crystal in r²SCAN+rVV10, along the film's normal, at 0 K and in a fixed cell", "program": "our DFT code", "known_error": "Against measurements, the electronic value was 5% too high on average (41 crystals). The static one was a median of 5% off (43), but up to 60% too high where a mode is soft, and over three times too high in rutile.", "warnings": ["Some of these results are doubtful; see the notes after them."], "pressure_at_this_lattice_GPa": -0.1, "static_permittivity": 89.1, "electronic_permittivity": 5.72, "notes_on_the_results": {"warnings": ["The static dielectric tensor may be off by 0.3% because a polar mode is soft. Rerun with .accuracy('high') and without any SCF tolerance, then compare the two tensors."]}}, "structure": {"about": "As relaxed above. The first 120 atoms are the film's.", "cell_in_the_plane_A": [[5.88, 0.0], [0.0, 11.804]], "symbols": "Pb Pb Pb Pb O O O O O O O O Zr Zr Zr Zr O O O O Pb Pb Pb Pb O O O O O O O O Zr Zr Zr Zr O O O O Pb Pb Pb Pb O O O O O O O O Zr Zr Zr Zr O O O O Pb Pb Pb Pb O O O O O O O O Zr Zr Zr Zr O O O O Pb Pb Pb Pb O O O O O O O O Zr Zr Zr Zr O O O O Pb Pb Pb Pb O O O O O O O O Zr Zr Zr Zr O O O O Ti Al Ti Al Ti Al Ti Al Ti Al Ti Al Ti Al Ti Al Ti Al Ti Al Ti Al Ti Al Ti Al Ti Al Ti Al Ti Al Ti Al Ti Al Ti Al Ti Al", "positions_A": "0.83 1.58 38.62; 4.78 10.04 38.29; 3.77 4.30 38.62; 1.84 7.65 38.29; 1.23 9.85 38.33; 4.61 2.25 38.16; 4.17 7.84 38.33; 1.67 3.64 38.16; 0.30 0.31 36.73; 3.24 5.57 36.73; 0.29 6.11 36.51; 3.23 11.58 36.51; 4.50 7.28 36.38; 1.44 4.41 36.23; 4.38 1.48 36.23; 1.56 10.41 36.38; 5.48 9.18 36.24; 0.04 3.01 35.73; 2.98 2.88 35.73; 2.54 8.51 36.24; 1.26 1.57 34.22; 4.62 10.26 34.25; 4.20 4.32 34.22; 1.68 7.43 34.25; 1.17 10.49 34.31; 4.72 0.97 34.24; 4.11 7.20 34.31; 1.78 4.92 34.24; 0.10 2.89 32.55; 5.63 9.05 32.35; 2.69 8.65 32.35; 3.04 2.99 32.56; 1.43 4.44 32.21; 4.46 7.36 32.22; 1.52 10.34 32.22; 4.37 1.45 32.21; 0.06 5.97 32.04; 3.01 -0.08 32.04; 0.06 0.03 31.83; 3.00 5.86 31.83; 1.19 1.43 30.08; 4.70 10.30 30.24; 4.13 4.45 30.08; 1.76 7.39 30.23; 1.33 9.95 30.15; 4.56 1.83 30.18; 4.27 7.74 30.15; 1.63 4.05 30.18; -0.01 -0.01 28.50; 2.93 5.90 28.50; -0.04 5.86 28.27; 2.90 0.03 28.27; 4.45 7.37 28.11; 1.42 4.44 28.13; 4.36 1.45 28.13; 1.51 10.33 28.11; 5.72 8.96 27.81; 0.23 2.77 27.92; 3.17 3.12 27.92; 2.78 8.73 27.82; 1.23 1.49 26.07; 4.66 10.26 26.05; 4.16 4.39 26.08; 1.72 7.43 26.06; 1.16 10.72 26.06; 4.72 1.17 26.07; 4.10 6.98 26.06; 1.77 4.73 26.07; 0.24 2.74 24.20; 5.72 8.95 24.31; 2.78 8.75 24.31; 3.17 3.12 24.24; 1.42 4.43 24.02; 4.46 7.36 24.01; 1.52 10.33 24.02; 4.35 1.46 24.02; -0.04 5.85 23.86; 2.88 0.04 23.87; -0.06 -0.05 23.65; 2.90 5.92 23.62; 1.15 1.51 22.02; 4.72 10.35 21.95; 4.11 4.43 21.98; 1.76 7.33 21.94; 1.30 9.99 21.97; 4.56 1.79 21.96; 4.27 7.76 21.98; 1.61 4.02 21.97; -0.04 -0.04 20.23; 2.93 5.91 20.34; 0.00 5.89 20.17; 2.92 11.81 19.88; 4.47 7.36 19.93; 1.41 4.42 19.92; 4.38 1.48 19.90; 1.50 10.32 19.91; 5.68 8.98 19.66; 0.21 2.78 19.67; 3.16 3.13 19.71; 2.74 8.68 19.72; 1.28 1.34 17.83; 4.60 10.45 17.86; 4.21 4.36 17.93; 1.68 7.44 17.95; 1.17 10.61 17.84; 4.71 1.18 17.83; 4.16 6.92 17.90; 1.72 4.86 17.89; 0.05 2.94 15.60; 5.83 8.85 15.60; 2.94 8.86 16.58; 2.94 2.93 16.57; 1.53 4.38 15.86; 4.34 7.42 15.87; 1.57 10.23 15.78; 4.31 1.55 15.78; 5.88 5.90 15.58; 2.94 11.80 15.57; 0.00 0.00 15.55; 2.94 5.90 15.46; 5.87 8.84 6.03; 2.94 8.85 6.00; 1.47 10.32 7.92; 1.47 7.37 7.87; 5.88 8.85 9.81; 2.94 8.85 9.82; 1.41 10.38 11.68; 1.47 7.38 11.71; 5.89 8.85 13.53; 2.94 8.84 13.42; 5.87 2.94 6.03; 2.94 2.94 6.00; 1.47 4.42 7.92; 1.47 1.47 7.87; 5.88 2.94 9.81; 2.94 2.95 9.82; 1.40 4.48 11.68; 1.47 1.47 11.71; 5.87 2.94 13.53; 2.94 2.96 13.41; 2.93 11.79 6.03; 5.88 11.80 6.00; 4.41 1.47 7.92; 4.41 10.32 7.87; 2.94 11.80 9.82; 5.88 11.80 9.78; 4.47 1.41 11.67; 4.41 10.32 11.71; 2.94 11.80 13.51; 0.00 11.80 13.69; 2.93 5.89 6.03; 5.88 5.89 6.00; 4.41 7.37 7.92; 4.41 4.42 7.87; 2.94 5.90 9.82; 5.88 5.90 9.78; 4.48 7.32 11.68; 4.41 4.41 11.71; 2.94 5.90 13.49; 0.00 5.90 13.69"}, "notes_on_the_results": {"warnings": ["In the film's middle, bonds have changed by 0.05 Å rms and the spacing by +0.0%. So it is no longer quite the named crystal."]}, "run_times": ["structure search with the learned potential PET-MAD and D3 (160 atoms): 508 s on 16 vCPUs (AMD EPYC).", "r²SCAN+rVV10 relaxation of the stack in our DFT code (160 atoms): 592 s on 32 vCPUs (AMD EPYC).", "r²SCAN+rVV10 gating of the stack with frozen ions in our DFT code, 2 runs (160 atoms): 459 to 602 s each on 32 vCPUs (AMD EPYC).", "r²SCAN+rVV10 gating of the stack with relaxed ions in our DFT code (160 atoms): 4,374 s on 60 vCPUs (Intel Xeon).", "r²SCAN+rVV10 dielectric response of the bulk crystal in our DFT code (40 atoms): 310 s on 32 vCPUs (AMD EPYC)."]}